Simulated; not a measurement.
{"formula": "Hf3Pd12Zn", "space_group": "P4/mmm", "property": "relaxed structure and formation energy", "method": {"name": "r²SCAN", "program": "dft", "known_error": "On alloys and other crystals with few anions or none in our tests, it missed measured formation enthalpies by 0.05 eV per atom and volumes by 1.5% on average. Its competing phases and elements may have used any of our builds. Put on one zero, their energies agreed within 0.13 meV per atom in nine of ten, but about one magnetic run in fifty ended in another state."}, "notes": ["A learned potential took the relaxation's first steps, and DFT finished it. No distortion of lower symmetry was looked for, except any that an order of spins or orbitals brings, so the crystal may be unstable against one.", "The values with spin–orbit coupling rest on a further run, with no atom moved. All the others leave it out.", "The hull is built from a list of measured and predicted phases of these elements, in the same method. Most of those were relaxed by a learned potential and then loosely by DFT, which in a few left the potential's cell as it was.", "In our tests the cohesive energies of 22 transition metals missed by 0.4 eV per atom on average, and a compound carries its elements' errors in proportion.", "The states at the Fermi level are averaged over about 0.1 eV.", "A label such as Hf1 counts that element's sites, in the structure's order.", "The formation energy is relative to hcp Hf, fcc Pd (ferromagnetic in r²SCAN, unlike the real metal; the moments lower that metal by about 10 meV per Pd atom) and hcp Zn.", "Our list of phases has no other structure of this formula, so none was compared."], "structure": {"cell": {"a": 3.968, "c": 15.75}, "sites": [["Hf", "1a", 0, 0, 0], ["Hf", "2g", 0, 0, 0.2579], ["Pd", "1c", 0.5, 0.5, 0], ["Pd", "1d", 0.5, 0.5, 0.5], ["Pd", "2h", 0.5, 0.5, 0.2513], ["Pd", "4i", 0, 0.5, 0.1257], ["Pd", "4i", 0, 0.5, 0.3775], ["Zn", "1b", 0, 0, 0.5]], "relaxed_in": "r²SCAN", "before_relaxation": {"source": "a guess, made by putting other elements into another crystal's structure, and relaxing or resizing it with learned potentials", "space_group": "P4/mmm", "cell": {"a": 3.964, "c": 15.788}, "sites": [["Hf", "1a", 0, 0, 0], ["Hf", "2g", 0, 0, 0.257], ["Pd", "1c", 0.5, 0.5, 0], ["Pd", "1d", 0.5, 0.5, 0.5], ["Pd", "2h", 0.5, 0.5, 0.2512], ["Pd", "4i", 0, 0.5, 0.1255], ["Pd", "4i", 0, 0.5, 0.3771], ["Zn", "1b", 0, 0, 0.5]]}}, "values": {"formation_energy_eV_per_atom": -0.767, "energy_above_hull_meV_per_atom": 0, "cohesive_energy_eV_per_atom": 5.13, "band_gap_eV": 0.0, "states_at_fermi_level_per_eV_per_atom": 0.36, "unenhanced_sommerfeld_coefficient_mJ_per_K2_per_mol_of_atoms": 0.85, "density_g_per_cm3": 12.57, "volume_Å3_per_atom": 15.5, "magnetic_order": "none", "formation_energy_with_spin_orbit_eV_per_atom": -0.765, "band_gap_with_spin_orbit_eV": 0.0, "states_at_fermi_level_with_spin_orbit_per_eV_per_atom": 0.37, "dimensions_of_bonding": 3, "is_polar": false, "nearest_neighbours_Å": {"Hf–Pd": 2.74, "Pd–Pd": 2.77, "Pd–Zn": 2.77}, "neighbours": {"Hf1 and Hf2": "12 Pd at 2.74 to 2.88 Å [cuboctahedron]", "Pd1, Pd3 and Pd4": "8 Pd at 2.80 to 2.81 Å and 4 Hf at 2.80 to 2.88 Å [cuboctahedron]", "Pd2": "8 Pd at 2.77 Å and 4 Zn at 2.81 Å [cuboctahedron]", "Pd5": "2 Hf at 2.74 Å, 8 Pd (2 at 2.77 and 6 at 2.81 Å) and 2 Zn at 2.77 Å [cuboctahedron]", "Zn": "12 Pd (8 at 2.77 and 4 at 2.81 Å) [cuboctahedron]"}, "shortest_distances_of_other_pairs_Å": {"Hf–Zn": 3.81, "Hf–Hf": 3.97, "Zn–Zn": 3.97}, "lowest_mixture_of_other_formulas": [{"formula": "Hf2Pd9Zn", "space_group": "P4/mmm", "share_of_atoms": 0.75, "formation_energy_eV_per_atom": -0.721, "structure_is_from": "Alexandria"}, {"formula": "HfPd3", "space_group": "P6_3/mmc", "share_of_atoms": 0.25, "formation_energy_eV_per_atom": -0.881, "structure_is_from": "the Materials Project"}], "energy_above_that_mixture_meV_per_atom": -6}, "notes_on_the_results": {"notes": ["The relaxed crystal is itself among the listed phases, one built by analogy with a form of MgHf₃Pd₁₂.", "No lower state came from starting with parallel spins."]}, "run_times": {"relaxation_and_ground_state": ["The learned potential PET-MAD, first guess at the structure, which DFT may not use (16 atoms): 14 s on 4 vCPUs (AMD EPYC).", "r²SCAN single point, 2 runs (16 atoms): 21 s (32 k-points, spin-polarised) and 27 s (243 k-points, light settings) on 4 vCPUs (Intel Xeon).", "r²SCAN single point, 3 runs (16 atoms): from 15 s (243 k-points, spin-polarised, light settings) to 29 s (864 k-points) on 16 vCPUs (Intel Xeon), summing to 70 s.", "r²SCAN relaxation (16 atoms, 196 k-points, 5 steps): 21 s on 16 vCPUs (Intel Xeon).", "r²SCAN single point with band energies (16 atoms, 196 k-points, bands at 111 k-points): 27 s on 16 vCPUs (Intel Xeon).", "r²SCAN single point with density of states (16 atoms, 98 k-points, 784-point k-mesh for the density of states): 12 s on 16 vCPUs (AMD EPYC).", "r²SCAN+SOC single point with density of states (16 atoms, 98 k-points, 784-point k-mesh for the density of states): 35 s on 16 vCPUs (AMD EPYC).", "Together these used 48 vCPU-minutes."]}}